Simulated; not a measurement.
{"material": "amorphous Hf₁O₁.₂₂N₀.₅₂ on monolayer WSe₂", "family": "amorphous insulators on monolayer channels", "design": {"channel": "WSe2", "host": "Hf", "guest": null, "share": 0.1, "nitrogen": 0.3}, "what": "one periodic stack of amorphous Hf₁O₁.₂₂N₀.₅₂ and monolayer WSe₂, with two interfaces", "formula": "Hf44W12H8N24O56Se24", "method": "A stack is periodic, with one perfect trigonal prismatic sheet of 12 formula units between the two faces of a film of the insulator. The film was melted and quenched alone by the learned potential PET-MAD, with every mass set to 25 u, and four hydrogens on each face, which extra anions balance (two H₂O in an oxide). Restraints kept it within 21 Å, the anions apart, and each hydrogen on an anion near its face. That potential, with D3's dispersion, laid the sheet on the film and set the stack's height. Then r²SCAN+rVV10 relaxed its atoms for up to about eight steps at Γ, and r²SCAN at one other k-point lined up the sheet and the film's middle by the potentials at their atoms. The insulator's edges are medians over 6 cells of the glass alone, which PET-MAD quenched and r²SCAN relaxed. They are from PBE0 with 1/ε∞ of exact exchange, in one snapshot of PET-MAD's zero-point and 300 K vibrations. The sheet is cut from the 2H crystal, as r²SCAN+rVV10 relaxes that. Its edges are the free sheet's in HSE06, each moved as spin–orbit coupling moves r²SCAN's. The code is our DFT code, but for the crystal, the spin–orbit shifts and the glass's ε∞, which are VASP's.", "check_against_measurements": {"summary": "This method failed its check, against 20 barriers for holes by photoemission on MoS₂ and WS₂ of one or more layers. A change of insulator was 1.31 eV off (root mean square), where 0.5 was allowed and predicting no change gives 1.28. The values were 1.0 eV off, and the worst, one each of TiO₂ and ZnO, 2.5 eV. Three changes of channel on silica were 0.95 eV off, against 0.57. Six conduction edges by internal photoemission were from 0.4 eV too low to 1.4 eV too high. These figures are from before hydrogen was tethered to the anions in the melt. The channel's gap, which the barrier for electrons subtracts, is unchecked, as are the density, the permittivity and the bonds.", "properties": {}}, "caveats": ["The barriers rest on the dipoles of the film's faces, which the potential and the assumed amount of hydrogen set, and the standard errors leave that out. The potential feels no long-range field, and nothing keeps a film unpolarised. So a stack's barriers are for the film's middle, between faces whose own can differ by 2 eV. An insulator that is grown on a sheet may meet it quite differently, and its screening of the sheet's gap isn't included.", "A stack has a gap if r²SCAN gives it over 0.3 eV at its one k-point. The others are averaged in, and the mean is unsound if they are the majority.", "By our own rule, a cell is partly crystallised if its cations' strongest Bragg peak is over half a perfect crystal's. Glassy ones have 0.15 to 0.4 of it, and some lie between.", "The hybrid's gaps of these glasses can miss those of real films by about 2 eV either way. Silica's is 9.9 eV against a measured 8.9 (Afanas'ev and Stesmans, 2000).", "The quick quench leaves defects in some films, such as molecules of water, or silicon with under four anions."], "this_stack": {"electron_barrier_ev": 1.242, "hole_barrier_ev": 1.303, "r2scan_gap_at_one_k_point_ev": 2.282}, "mean_of_all_stacks": {"electron_barrier_ev": 1.164, "hole_barrier_ev": 1.382, "percent_with_a_gap": 100.0}, "partly_crystallised": false, "strongest_bragg_peak_of_the_cations": 0.29, "closest_pair_across_without_hydrogen": {"atoms": "Se–N", "angstrom": 3.24}, "hydrogens_on_no_anion": 0, "oxygens_with_two_or_more_hydrogens": 1, "quench_ps": 13.8, "structure_from_learned_potential": {"lattice_angstrom": [[11.424, 0.0, 0.0], [-5.712, 9.894, 0.0], [0.0, 0.0, 26.162]], "sites_fractional": [["W", 0.1648, 0.6717, 0.0577], ["Se", 0.8318, 0.3386, 0.9939], ["Se", 0.8302, 0.339, 0.1216], ["W", 0.3319, 0.005, 0.0576], ["Se", 0.9988, 0.6712, 0.9935], ["Se", 0.998, 0.6721, 0.1209], ["W", 0.165, 0.1726, 0.0577], ["Se", 0.8321, 0.8395, 0.9935], ["Se", 0.8325, 0.8385, 0.1188], ["W", 0.3312, 0.5048, 0.0576], ["Se", 0.9971, 0.1741, 0.9958], ["Se", 0.9976, 0.1718, 0.1214], ["W", 0.4984, 0.839, 0.0575], ["Se", 0.1646, 0.5051, 0.9943], ["Se", 0.1656, 0.5061, 0.1216], ["W", 0.4976, 0.3385, 0.0571], ["Se", 0.166, 0.0059, 0.9941], ["Se", 0.1644, 0.0049, 0.1208], ["W", 0.6642, 0.6709, 0.0565], ["Se", 0.3304, 0.3383, 0.9935], ["Se", 0.3316, 0.3384, 0.1212], ["W", 0.8302, 0.006, 0.0575], ["Se", 0.4972, 0.6716, 0.9937], ["Se", 0.4992, 0.6722, 0.1206], ["W", 0.6647, 0.172, 0.0576], ["Se", 0.3315, 0.8379, 0.9941], ["Se", 0.3317, 0.8386, 0.1212], ["W", 0.8315, 0.505, 0.0573], ["Se", 0.4982, 0.1715, 0.9937], ["Se", 0.4979, 0.1724, 0.1209], ["W", 0.9995, 0.8382, 0.0567], ["Se", 0.6648, 0.5044, 0.9933], ["Se", 0.6644, 0.5054, 0.1205], ["W", 0.9977, 0.3402, 0.0584], ["Se", 0.6643, 0.0054, 0.9937], ["Se", 0.6645, 0.0054, 0.1213], ["N", 0.8035, 0.601, 0.7507], ["O", 0.1911, 0.5426, 0.359], ["O", 0.4861, 0.0037, 0.7995], ["O", 0.105, 0.665, 0.7954], ["Hf", 0.5978, 0.32, 0.6455], ["O", 0.8805, 0.376, 0.7914], ["O", 0.1657, 0.9677, 0.6334], ["O", 0.6275, 0.5716, 0.4329], ["Hf", 0.3166, 0.8195, 0.4623], ["Hf", 0.7864, 0.2104, 0.5311], ["Hf", 0.3123, 0.5464, 0.6814], ["O", 0.2089, 0.2085, 0.5474], ["Hf", 0.1857, 0.3004, 0.8453], ["Hf", 0.1942, 0.19, 0.3597], ["N", 0.9416, 0.9794, 0.4112], ["O", 0.7725, 0.1457, 0.4011], ["O", 0.6662, 0.0121, 0.6074], ["O", 0.4651, 0.5092, 0.728], ["O", 0.8588, 0.0929, 0.4951], ["O", 0.0017, 0.8525, 0.8169], ["O", 0.8825, 0.4398, 0.3461], ["O", 0.4301, 0.1394, 0.6587], ["O", 0.0804, 0.2726, 0.7818], ["O", 0.3251, 0.0434, 0.5599], ["O", 0.2024, 0.7803, 0.399], ["Hf", 0.4814, 0.3825, 0.4118], ["Hf", 0.0085, 0.5623, 0.5109], ["N", 0.4738, 0.3239, 0.5847], ["O", 0.1063, 0.4961, 0.5715], ["Hf", 0.149, 0.0067, 0.8487], ["O", 0.0808, 0.1475, 0.6318], ["Hf", 0.6715, 0.6478, 0.7142], ["Hf", 0.575, 0.852, 0.6626], ["N", 0.8023, 0.3704, 0.4887], ["O", 0.1514, 0.7401, 0.5851], ["O", 0.8859, 0.0925, 0.6911], ["Hf", 0.4359, 0.628, 0.7926], ["O", 0.2193, 0.6424, 0.6541], ["Hf", 0.0044, 0.878, 0.3121], ["O", 0.3138, 0.9951, 0.4582], ["Hf", 0.3254, 0.16, 0.4993], ["Hf", 0.1054, 0.878, 0.5544], ["O", 0.0345, 0.0974, 0.3077], ["O", 0.3619, 0.3666, 0.3384], ["Hf", 0.4714, 0.066, 0.7326], ["Hf", 0.5106, 0.6544, 0.4625], ["Hf", 0.3046, 0.6737, 0.5765], ["O", 0.4358, 0.6698, 0.2809], ["Hf", 0.2187, 0.8345, 0.6631], ["O", 0.5687, 0.6969, 0.3644], ["O", 0.9127, 0.2401, 0.591], ["O", 0.4064, 0.887, 0.6341], ["N", 0.6059, 0.0603, 0.5037], ["O", 0.7035, 0.8204, 0.46], ["Hf", 0.5012, 0.0264, 0.5746], ["O", 0.6142, 0.3294, 0.3891], ["O", 0.1305, 0.4336, 0.863], ["O", 0.2611, 0.1735, 0.8069], ["Hf", 0.4846, 0.5151, 0.5917], ["N", 0.8, 0.3641, 0.676], ["O", 0.4826, 0.8167, 0.4387], ["O", 0.4236, 0.5925, 0.5308], ["Hf", 0.7848, 0.3334, 0.406], ["N", 0.4557, 0.6731, 0.6251], ["O", 0.0237, 0.6743, 0.6808], ["Hf", 0.3976, 0.3191, 0.7598], ["O", 0.5092, 0.318, 0.4812], ["N", 0.3602, 0.5033, 0.4221], ["N", 0.6401, 0.5246, 0.6496], ["Hf", 0.3691, 0.5534, 0.3425], ["N", 0.5513, 0.2815, 0.7443], ["Hf", 0.7831, 0.7629, 0.3989], ["O", 0.9917, 0.8934, 0.7137], ["O", 0.2173, 0.6166, 0.4875], ["O", 0.1753, 0.0018, 0.3534], ["O", 0.0043, 0.4978, 0.4314], ["O", 0.7082, 0.7843, 0.2279], ["O", 0.1031, 0.0009, 0.493], ["O", 0.6213, 0.0519, 0.7], ["Hf", 0.108, 0.8924, 0.4271], ["O", 0.2674, 0.2374, 0.7025], ["Hf", 0.7903, 0.179, 0.6552], ["O", 0.0642, 0.2505, 0.3954], ["O", 0.2479, 0.5295, 0.7563], ["N", 0.93, 0.8449, 0.5853], ["Hf", 0.1629, 0.4512, 0.4353], ["N", 0.2932, 0.404, 0.6239], ["Hf", 0.0021, 0.7521, 0.755], ["N", 0.8147, 0.8483, 0.327], ["Hf", 0.936, 0.9444, 0.6526], ["N", 0.2617, 0.9262, 0.8723], ["N", 0.066, 0.7527, 0.4891], ["O", 0.0949, 0.3257, 0.4975], ["Hf", 0.0015, 0.514, 0.6385], ["N", 0.2676, 0.8982, 0.7373], ["N", 0.6576, 0.2392, 0.5838], ["O", 0.0684, 0.7305, 0.2945], ["Hf", 0.6618, 0.3939, 0.5344], ["O", 0.3746, 0.7204, 0.8368], ["Hf", 0.2866, 0.1812, 0.6226], ["Hf", 0.7613, 0.4071, 0.7481], ["O", 0.4714, 0.7397, 0.7251], ["Hf", 0.6281, 0.8072, 0.2982], ["N", 0.7322, 0.8097, 0.6665], ["O", 0.3922, 0.8425, 0.5357], ["O", 0.3839, 0.4356, 0.8222], ["O", 0.6624, 0.5768, 0.5443], ["O", 0.9594, 0.8583, 0.2357], ["Hf", 0.3077, 0.8405, 0.8122], ["Hf", 0.0778, 0.4763, 0.7979], ["N", 0.8738, 0.5308, 0.5766], ["Hf", 0.0782, 0.2357, 0.7055], ["N", 0.9484, 0.7386, 0.3812], ["Hf", 0.0419, 0.1319, 0.4664], ["N", 0.2677, 0.2128, 0.4315], ["N", 0.0649, 0.3837, 0.6739], ["Hf", 0.6805, 0.9875, 0.453], ["O", 0.6977, 0.9955, 0.3149], ["Hf", 0.0439, 0.6173, 0.362], ["Hf", 0.1189, 0.3139, 0.581], ["Hf", 0.8004, 0.6502, 0.6001], ["N", 0.6553, 0.7348, 0.7918], ["Hf", 0.8775, 0.0612, 0.3515], ["N", 0.0993, 0.1292, 0.8885], ["H", 0.0191, 0.902, 0.2073], ["H", 0.8099, 0.8144, 0.2258], ["H", 0.0761, 0.7106, 0.2594], ["H", 0.6615, 0.7487, 0.1957], ["H", 0.0273, 0.1047, 0.9156], ["H", 0.6908, 0.8362, 0.7889], ["H", 0.718, 0.7243, 0.8165], ["H", 0.3394, 0.9739, 0.8975]]}, "structure_after_r2scan": {"lattice_angstrom": [[11.424, 0.0, 0.0], [-5.712, 9.894, 0.0], [0.0, 0.0, 26.162]], "sites_fractional": [["W", 0.2016, 0.7405, 0.0515], ["Se", 0.8682, 0.4074, 0.9877], ["Se", 0.8678, 0.4078, 0.1157], ["W", 0.3684, 0.0736, 0.0522], ["Se", 0.0348, 0.7403, 0.9874], ["Se", 0.0348, 0.74, 0.1152], ["W", 0.2009, 0.24, 0.0519], ["Se", 0.8675, 0.9066, 0.988], ["Se", 0.8684, 0.9078, 0.1149], ["W", 0.3671, 0.5733, 0.0515], ["Se", 0.0352, 0.2429, 0.9886], ["Se", 0.0344, 0.241, 0.1157], ["W", 0.5352, 0.9074, 0.0518], ["Se", 0.2011, 0.574, 0.9875], ["Se", 0.2016, 0.5745, 0.1157], ["W", 0.5339, 0.4067, 0.0514], ["Se", 0.2029, 0.074, 0.9883], ["Se", 0.2011, 0.0732, 0.1158], ["W", 0.7006, 0.74, 0.0515], ["Se", 0.3665, 0.4062, 0.9875], ["Se", 0.3677, 0.4069, 0.1155], ["W", 0.868, 0.0746, 0.0516], ["Se", 0.534, 0.7402, 0.9877], ["Se", 0.5337, 0.7398, 0.1154], ["W", 0.7016, 0.2407, 0.0517], ["Se", 0.3689, 0.9075, 0.9881], ["Se", 0.3681, 0.9066, 0.1158], ["W", 0.8678, 0.5739, 0.0515], ["Se", 0.5344, 0.2399, 0.9878], ["Se", 0.5351, 0.241, 0.1156], ["W", 0.0353, 0.907, 0.0514], ["Se", 0.7008, 0.5735, 0.9876], ["Se", 0.7007, 0.5732, 0.1152], ["W", 0.0348, 0.4085, 0.052], ["Se", 0.7014, 0.0741, 0.9877], ["Se", 0.7017, 0.0742, 0.1156], ["N", 0.7627, 0.5654, 0.7505], ["O", 0.2161, 0.5445, 0.3702], ["O", 0.454, 0.9605, 0.7942], ["O", 0.0728, 0.6267, 0.7928], ["Hf", 0.5723, 0.3079, 0.643], ["O", 0.8443, 0.339, 0.7879], ["O", 0.1335, 0.9406, 0.6374], ["O", 0.6475, 0.5527, 0.436], ["Hf", 0.3831, 0.851, 0.473], ["Hf", 0.7505, 0.17, 0.5344], ["Hf", 0.3127, 0.5558, 0.683], ["O", 0.1844, 0.189, 0.5454], ["Hf", 0.1597, 0.2761, 0.8426], ["Hf", 0.2079, 0.185, 0.3595], ["N", 0.8964, 0.966, 0.4178], ["O", 0.7812, 0.1309, 0.4023], ["O", 0.6478, 0.0091, 0.6095], ["O", 0.4354, 0.4804, 0.7307], ["O", 0.8689, 0.0919, 0.5036], ["O", 0.9678, 0.8121, 0.8197], ["O", 0.9023, 0.433, 0.3516], ["O", 0.4173, 0.1137, 0.6517], ["O", 0.0888, 0.2652, 0.7721], ["O", 0.2922, 0.0208, 0.5636], ["O", 0.2284, 0.7706, 0.414], ["Hf", 0.4933, 0.369, 0.4124], ["Hf", 0.9928, 0.5533, 0.513], ["N", 0.4337, 0.299, 0.5842], ["O", 0.0733, 0.4706, 0.5722], ["Hf", 0.1169, 0.9766, 0.8446], ["O", 0.06, 0.1282, 0.6267], ["Hf", 0.6406, 0.6283, 0.7148], ["Hf", 0.5742, 0.8415, 0.6611], ["N", 0.7943, 0.347, 0.4926], ["O", 0.1221, 0.7165, 0.5828], ["O", 0.8854, 0.0768, 0.6916], ["Hf", 0.416, 0.6007, 0.7974], ["O", 0.1933, 0.6198, 0.6526], ["Hf", 0.0234, 0.8645, 0.3148], ["O", 0.3294, 0.9947, 0.4658], ["Hf", 0.3199, 0.1532, 0.5018], ["Hf", 0.0767, 0.8581, 0.5516], ["O", 0.0494, 0.0751, 0.3087], ["O", 0.3801, 0.3632, 0.3414], ["Hf", 0.4435, 0.0224, 0.7268], ["Hf", 0.5336, 0.6261, 0.4769], ["Hf", 0.2756, 0.6454, 0.5752], ["O", 0.4556, 0.6524, 0.2853], ["Hf", 0.1827, 0.8033, 0.6654], ["O", 0.5941, 0.6895, 0.368], ["O", 0.8904, 0.2259, 0.5958], ["O", 0.3926, 0.8849, 0.6535], ["N", 0.5917, 0.0189, 0.4975], ["O", 0.7195, 0.7903, 0.473], ["Hf", 0.4697, 0.0159, 0.5899], ["O", 0.6239, 0.3091, 0.3927], ["O", 0.092, 0.401, 0.8523], ["O", 0.2345, 0.1471, 0.8056], ["Hf", 0.4422, 0.481, 0.5934], ["N", 0.7625, 0.3448, 0.6743], ["O", 0.5033, 0.7832, 0.4481], ["O", 0.3743, 0.5495, 0.5326], ["Hf", 0.7956, 0.3148, 0.4088], ["N", 0.4414, 0.6678, 0.6235], ["O", 0.9936, 0.6442, 0.683], ["Hf", 0.3696, 0.2881, 0.7579], ["O", 0.502, 0.3095, 0.4835], ["N", 0.3843, 0.4945, 0.4287], ["N", 0.5993, 0.5057, 0.6484], ["Hf", 0.3924, 0.5508, 0.3502], ["N", 0.5149, 0.2415, 0.7406], ["Hf", 0.7958, 0.7483, 0.4029], ["O", 0.9641, 0.858, 0.717], ["O", 0.2218, 0.6336, 0.4962], ["O", 0.1818, 0.991, 0.3615], ["O", 0.013, 0.4875, 0.4391], ["O", 0.7343, 0.7633, 0.229], ["O", 0.1027, 0.9891, 0.4885], ["O", 0.6207, 0.0354, 0.7051], ["Hf", 0.1317, 0.8726, 0.4306], ["O", 0.2552, 0.2092, 0.697], ["Hf", 0.7866, 0.1723, 0.6642], ["O", 0.0654, 0.2228, 0.3906], ["O", 0.241, 0.5403, 0.7554], ["N", 0.908, 0.8336, 0.5848], ["Hf", 0.202, 0.4832, 0.448], ["N", 0.2438, 0.3906, 0.6308], ["Hf", 0.9647, 0.7121, 0.7575], ["N", 0.8352, 0.8333, 0.3296], ["Hf", 0.9281, 0.9276, 0.6551], ["N", 0.2344, 0.9018, 0.8689], ["N", 0.0186, 0.7292, 0.4899], ["O", 0.1017, 0.3224, 0.4937], ["Hf", 0.9657, 0.4903, 0.6387], ["N", 0.2302, 0.865, 0.7385], ["N", 0.6237, 0.2227, 0.5785], ["O", 0.101, 0.7227, 0.3014], ["Hf", 0.6625, 0.3844, 0.532], ["O", 0.3589, 0.6992, 0.8398], ["Hf", 0.2559, 0.1471, 0.6198], ["Hf", 0.7214, 0.3725, 0.7485], ["O", 0.4866, 0.72, 0.7245], ["Hf", 0.6508, 0.7897, 0.2991], ["N", 0.7212, 0.7858, 0.6622], ["O", 0.383, 0.8365, 0.5506], ["O", 0.3585, 0.4102, 0.8247], ["O", 0.6171, 0.566, 0.5425], ["O", 0.9821, 0.8349, 0.2369], ["Hf", 0.2748, 0.8036, 0.8115], ["Hf", 0.0443, 0.437, 0.7843], ["N", 0.8355, 0.5213, 0.5786], ["Hf", 0.0763, 0.2373, 0.6951], ["N", 0.97, 0.7338, 0.3829], ["Hf", 0.0446, 0.1262, 0.4627], ["N", 0.2696, 0.2037, 0.4327], ["N", 0.0019, 0.3601, 0.6871], ["Hf", 0.7114, 0.9614, 0.4552], ["O", 0.7081, 0.9763, 0.3126], ["Hf", 0.0611, 0.6071, 0.3692], ["Hf", 0.0886, 0.2893, 0.574], ["Hf", 0.7586, 0.6452, 0.5978], ["N", 0.6355, 0.7036, 0.7974], ["Hf", 0.8873, 0.0511, 0.3502], ["N", 0.0635, 0.0985, 0.8839], ["H", 0.0361, 0.8961, 0.2103], ["H", 0.836, 0.7915, 0.2287], ["H", 0.1116, 0.7026, 0.2667], ["H", 0.6889, 0.7149, 0.1984], ["H", 0.9781, 0.0683, 0.9049], ["H", 0.6729, 0.8055, 0.7968], ["H", 0.6968, 0.688, 0.8211], ["H", 0.3169, 0.9545, 0.8918]]}, "definitions": "The barrier for holes is the channel's valence edge less the insulator's, and that for electrons is the insulator's conduction edge less the channel's. By our own rule, the glass's valence edge passes over one filled level for every 20 anions, which in oxides usually puts it 0.2 to 0.7 eV under the highest, and with nitrogen can put it further. Its conduction edge passes over up to as many empty levels that are spread over fewer than ten atoms.", "run_times": ["r²SCAN and HSE06 on the channel in our DFT code, 2 runs (3 to 12 atoms): 24 to 45 s each on 16 vCPUs (AMD EPYC, Intel Xeon).", "melt, quench and vibrations of the glass with PET-MAD, 6 runs (104 atoms): 945 to 2,884 s each on 4 vCPUs (AMD EPYC, Intel Xeon).", "r²SCAN relaxation of the glass in our DFT code, 6 runs (104 atoms): 218 to 362 s each on 16 vCPUs (AMD EPYC, Intel Xeon).", "levels of the glass in our DFT code, once with HSE06 and twice with dielectric-dependent PBE0, 6 runs (104 atoms): 527 to 971 s each on 16 vCPUs (AMD EPYC, Intel Xeon).", "melt and quench of the film with PET-MAD, 16 runs (132 atoms): 1,892 to 2,523 s each on 4 vCPUs (AMD EPYC).", "relaxation of the sheet on the film with PET-MAD and D3, 16 runs (168 atoms): 308 to 618 s each on 4 vCPUs (AMD EPYC, Intel Xeon).", "r²SCAN+rVV10 relaxation of the stack in our DFT code, 16 runs (168 atoms): 92 to 351 s each on 16 vCPUs (AMD EPYC, Intel Xeon)."]}